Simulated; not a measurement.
{"formula": "MgTa2Ir3Sb3", "space_group": "Cc", "property": "point defect", "of": {"defect": "Mg vacancy"}, "method": {"name": "r²SCAN supercell at one k-point, searched from several starting structures in PBEsol, corrected for its size, and set against HSE06's band edges", "program": "VASP 6.6.1, with our DFT code for the band edges and the permittivity, and pydefect 0.10.1 for the correction"}, "notes": ["Charges from +2 to −2 were calculated, in a supercell of 54 atoms whose images lie 9.8 Å apart. There, at one mean-value k-point, away from Γ, VASP relaxed ten defect structures with PBEsol, and then, with r²SCAN, the best at each charge that the defect held. A relaxation stops, often at its first step in the second functional, once it is predicted to gain under 4 meV more in the first or 8 meV in the second, and that gain is counted. One that runs out of steps may have up to 50 meV left. The size correction (after Kumagai and Oba) uses a static permittivity of 22 to 23 by axis.", "This method has missed carriers that trap themselves on low-spin Co in its oxides, so it may miss one on Ir here, and a level near a band edge may in truth be deeper."], "caution": "Some of these results are doubtful; see the notes after them.", "values": {"host_band_gap_eV": 1.52, "stable_charges": [0, -1, -2], "transition_levels": [{"charges": "0/-1", "above_valence_band_eV": 0.05, "below_conduction_band_eV": 1.47, "kind": "probably a shallow acceptor"}, {"charges": "-1/-2", "above_valence_band_eV": 0.23, "below_conduction_band_eV": 1.3}], "formation_energy_with_fermi_level_at_valence_band_top_eV": {"0": 1.89, "-1": 1.95, "-2": 2.17}, "formation_energy_with_fermi_level_in_mid_gap_eV": 0.65, "growth_for_these_energies": {"favours_the_defect": "most", "chemical_potentials_from_elements_at_0_K_eV": {"Mg": -1.31}, "in_equilibrium_with": ["solid IrSb₃ from the Materials Project", "solid TaIr₃ from the Materials Project", "solid Ta₄Ir₅Sb₅ from OQMD"]}, "opposite_growth": {"chemical_potentials_from_elements_at_0_K_eV": {"Mg": -0.45}, "in_equilibrium_with": ["solid Mg₃Sb₂ from the Materials Project", "solid Ta₃Ir (structure by analogy)", "solid MgTaIr₂ from OQMD"], "adds_to_formation_energy_eV": 0.86}, "unpaired_electrons": {"0": 0, "-1": 1, "-2": 0}}, "structure": {"cell": {"a": 7.608, "b": 13.17, "c": 7.614, "beta": 109.51}, "sites": [["Mg", "4a", 0, 0.0856, 0], ["Ta", "4a", 0.0027, 0.2517, 0.5052], ["Ta", "4a", 0.0048, 0.4168, 0.0051], ["Ir", "4a", 0.3644, 0.4065, 0.1145], ["Ir", "4a", 0.3721, 0.2402, 0.6373], ["Ir", "4a", 0.3969, 0.0833, 0.1368], ["Sb", "4a", 0.2417, 0.0774, 0.7565], ["Sb", "4a", 0.2508, 0.2468, 0.2578], ["Sb", "4a", 0.2662, 0.4198, 0.7488]], "relaxed_in": "r²SCAN", "starting_structure": "a calculated one from the Open Quantum Materials Database"}, "ground_state": {"method": "r²SCAN", "program": "our DFT code", "energy_above_hull_meV_per_atom": 0, "magnetic_order": "none"}, "notes_on_the_results": {"notes": ["Aligned by the mean electrostatic potential, HSE06's valence-band top lies 0.27 eV below r²SCAN's, and its conduction-band bottom 0.16 eV above r²SCAN's, whose gap is 1.09 eV with the supercell's settings. These values leave out spin–orbit coupling, which narrows the ground state's gap by 0.10 eV. Unless it is said below, a deep level stays put while those edges move, so its depth changes by that edge's shift.", "At a charge of 0 and −1 the hole has a wide orbital made of the band's own states, so that hole's energy is counted from the valence-band top, and moves with it from r²SCAN to HSE06.", "At a charge of 0, its 4 nearest Ir (at first 2.77 to 2.85 Å away) move about 0.05 Å outwards, and its 6 nearest Sb (at first 3.00 to 3.09 Å away) move about 0.05 Å inwards. At a charge of −1, with one unpaired electron, its 4 nearest Ir (at first 2.77 to 2.85 Å away) move about 0.05 Å outwards, and its 6 nearest Sb (at first 3.00 to 3.09 Å away) move about 0.1 Å inwards. At a charge of −2, its 4 nearest Ir (at first 2.77 to 2.85 Å away) move about 0.1 Å outwards, and its 6 nearest Sb (at first 3.00 to 3.09 Å away) move about 0.1 Å inwards.", "The following capture's numbers are only for information, and aren't settled, since a carrier has a wide orbital, which so small a cell confines. At a charge of −1 the defect can capture an electron from the conduction-band bottom, which frees 1.30 eV. The atoms then move, by 1.3 amu^½ Å in mass-weighted distance, and give 0.08 eV to phonons, so the emission peaks at 1.22 eV. Of that relaxation, 0.04 eV is the correction for the cell's size, mostly for the ions' polarisation beyond it. The motion and its forces are only those within the cell. They relax too little within the cell for the phonons' energy to be told from noise, but by a classical estimate the band is 0.15 eV wide at half its height at 300 K. As it came, that energy is 22 meV, for a Huang–Rhys factor of 3.8, which is only for information. The two states' parabolas cross 4.5 eV up, which is the classical barrier to capture without light. Any error in HSE06's gap passes into these energies.", "With the Fermi level less than 0.44 eV below the conduction-band bottom its energy is below zero, so it would form until it had pushed the Fermi level back.", "The level (0/−1) is probably shallow, since nearly all of its depth is the correction for the cell's size. The charge −1 is stable by only 0.09 eV, which is within this method's error, so it may not be stable at all.", "The remaining notes are on the crystal's structure and ground state.", "Without spin–orbit coupling, a narrow gap in r²SCAN of a compound of Sb, Te, Hg or Tl can be too wide as well as too narrow."], "on_the_method": {"known_error": "This sort of defect wasn't checked systematically, but donors' levels deeper than 0.1 eV were 0.4 eV from measured ones on average, and anion vacancies' 0.6 eV; formation energies were 0.5 eV off for Schottky and Frenkel pairs, nearly all in halides, and a like calculation of neutral oxygen vacancies was 0.8 eV off."}}, "run_times": {"this_property": ["Our DFT code, r²SCAN single point (18 atoms, 3×3×3 k-mesh): 22 s on 4 vCPUs (Intel Xeon).", "Our DFT code, HSE06 single point with band energies (18 atoms, 36 k-points, bands at 2 k-points): 4.2 min on 16 vCPUs (Intel Xeon).", "Our DFT code, r²SCAN single point with band energies (18 atoms, 63 k-points, bands at 4 k-points): 38 s on 4 vCPUs (Intel Xeon).", "Our DFT code, r²SCAN DFPT Γ-point phonons, permittivity and Born charges with their ground state (18 atoms, 4×4×4 k-mesh, further k-points of its own for the field's response): 5.5 min on 16 vCPUs (Intel Xeon).", "pydefect, finite-size charge corrections, 12 runs: 2 to 3 s each on 4 vCPUs, summing to 27 s.", "Its runs, timed or not, include those on the perfect crystal, and any on an element, but not those behind its hull of competing phases."]}}